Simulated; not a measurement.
{"material": "amorphous Zr₄₂Te₅₈ oxide", "family": "optical oxide films and glasses", "design": {"base": "Te", "second": "Zr", "second_percent": 42, "third": null, "third_percent": 0, "fourth": null, "fourth_percent": 0}, "nominal_atomic_percent": {"O": 66.67, "Te": 19.33, "Zr": 14.0}, "method": "One cell of this glass, which learned potentials quenched from the melt and DFT then relaxed. One cell's values scatter about the glass's. Springs kept the hot anions from pairing. So fast a quench leaves more disorder than a real glass has, and the composition may really crystallise or unmix. VASP then calculated the cells in r²SCAN+rVV10 at one k-point, without spin. A cell counts as relaxed if no force is over 0.15 eV/Å. A learned potential proposes how the ions follow a strain or a field, and directions in which it slides are pinned. That can leave one cell's modulus a fifth too high. The moduli are Voigt's averages, an upper bound. Neighbours are counted within 1.32 times the cation's usual distance to its three nearest anions, and their means are over the cations. The mean bond length averages each kind of bond's median. The formation energy is from the elements' crystals and molecules, whose runs had their own cutoff and k-meshes, with no correction. The electrons' responses are plain r²SCAN's. The spectrum is of independent electrons on a finer mesh, with the empty bands raised by HSE06's shift. Tauc's line is fitted where α is 30,000 to 200,000 per cm, and no gap is given where it ends well below the cells' lowest transitions. The index is at 633 nm, from ε∞ in a finite field, with that spectrum's dispersion.", "check_against_measurements": {"summary": "Against measurements on dense films and bulk glasses of oxides and oxynitrides, this method's mean error, and its root-mean-square error in a change, were: density 1% low and 5% (45 cases); Young's modulus 18% low and 21% (29 cases); index 1% high and 3% (34 cases); dielectric constant κ 3% low and 37% (76 cases); Tauc gap 13% low and 23% (31 cases, and 1 with no value). Over amorphous materials of all sorts, they were 1% high and 2% for 50 bond lengths, and 1% high and 13% for 53 coordination numbers. No formation energy or thermal conductivity was compared.", "properties": {"density": {"bar": "met", "least_change_taken_as_resolved": "12%"}, "Young's modulus": {"bar": "missed, with an error in a change of 21% (23% among films), against a bar of 11% and 64% for predicting no change", "least_change_taken_as_resolved": "26%"}, "refractive index": {"bar": "missed, with an error in a change of 4.1% among films, against a bar of 3.5% and 19% for predicting no change", "least_change_taken_as_resolved": "7%"}, "dielectric constant κ": {"bar": "missed, with an error in a change of 37% (45% among films), against a bar of 15% and 90% for predicting no change", "least_change_taken_as_resolved": "57%"}, "Tauc gap": {"bar": "missed, with an error in a change of 23%, against a bar of 9% and 39% for predicting no change", "least_change_taken_as_resolved": "26%"}, "mean bond length": {"bar": "missed, with an error in a change of 2.7% among films, against a bar of 2% and 22% for predicting no change", "least_change_taken_as_resolved": "4%"}, "mean coordination number": {"bar": "missed, with an error in a change of 13% (15% among films), against a bar of 10% and 69% for predicting no change", "least_change_taken_as_resolved": "17%"}}}, "caution": "Some of these results are doubtful; see the notes after them.", "atoms_in_the_cell": {"O": 66, "Te": 19, "Zr": 14}, "density_g_per_cm3": 5.242, "youngs_modulus_gpa": 64.273, "mean_coordination": 4.727, "mean_bond_length_angstrom": 2.041, "formation_energy_ev_per_atom": -2.19, "static_dielectric_constant": 17.981, "refractive_index": 2.105, "tauc_gap_ev": 3.721, "bulk_modulus_gpa": 39.651, "shear_modulus_gpa": 26.131, "electronic_dielectric_constant": 4.221, "hse06_gap_between_levels_at_gamma_ev": 4.137, "failures": [], "structure_from_the_learned_potential": {"cubic_cell_side_angstrom": 11.453, "positions_angstrom": {"O": [[6.122, 5.269, 7.443], [2.217, 2.821, 6.476], [2.947, 11.451, 6.6], [1.437, 5.3, 9.138], [6.46, 3.057, 9.641], [5.925, 7.669, 11.341], [3.819, 10.525, 4.465], [0.905, 6.261, 0.859], [9.393, 1.17, 0.918], [0.382, 0.204, 4.665], [11.04, 4.236, 11.097], [2.771, 0.241, 9.583], [9.817, 2.411, 8.891], [8.763, 4.995, 8.533], [3.237, 6.81, 7.301], [4.485, 1.86, 7.862], [8.192, 8.48, 9.28], [8.524, 4.629, 5.955], [9.724, 6.601, 11.34], [0.631, 0.451, 8.092], [3.303, 7.835, 1.875], [0.566, 0.192, 1.86], [3.448, 10.533, 1.964], [1.748, 9.309, 5.032], [10.512, 3.088, 2.496], [8.472, 4.488, 3.294], [10.157, 7.661, 2.629], [5.707, 10.502, 0.84], [5.662, 4.848, 0.316], [8.852, 9.302, 0.194], [11.233, 8.859, 0.335], [10.539, 5.975, 4.682], [2.884, 1.26, 3.45], [4.544, 9.548, 9.821], [3.803, 4.841, 5.255], [7.106, 6.589, 1.999], [4.011, 3.646, 1.934], [5.342, 0.902, 10.42], [2.178, 9.939, 11.297], [3.182, 7.119, 10.591], [0.918, 8.145, 9.872], [8.527, 7.448, 6.352], [10.676, 6.649, 8.637], [0.34, 7.332, 6.412], [10.34, 9.315, 4.799], [6.515, 2.191, 1.292], [0.809, 9.122, 2.65], [8.27, 11.336, 9.595], [1.205, 2.808, 9.417], [1.942, 9.24, 7.858], [5.887, 0.084, 3.355], [3.79, 3.629, 9.955], [10.64, 9.854, 8.977], [5.927, 11.001, 6.163], [8.422, 4.321, 0.701], [5.884, 8.136, 6.72], [6.25, 5.851, 4.579], [3.461, 1.54, 0.622], [8.509, 2.051, 3.894], [9.681, 0.092, 6.695], [4.185, 7.573, 4.533], [7.185, 8.61, 4.238], [1.708, 3.709, 3.79], [11.239, 0.245, 10.602], [1.787, 6.514, 3.778], [11.122, 4.429, 7.103]], "Te": [[3.178, 9.57, 6.339], [3.584, 6.451, 3.149], [10.619, 5.437, 1.071], [11.17, 10.521, 6.038], [5.181, 9.898, 2.544], [2.477, 2.626, 2.224], [7.436, 9.008, 6.072], [7.516, 4.033, 7.482], [1.969, 4.42, 5.535], [4.808, 7.689, 9.819], [10.385, 9.411, 1.936], [7.464, 9.808, 10.454], [7.836, 6.443, 3.823], [9.792, 3.413, 4.263], [7.234, 5.839, 0.19], [2.091, 4.141, 10.491], [6.072, 1.428, 8.753], [4.946, 0.595, 5.004], [11.241, 1.429, 0.645]], "Zr": [[1.405, 7.144, 8.142], [10.014, 6.108, 6.682], [2.401, 1.512, 8.028], [10.741, 4.147, 8.989], [3.868, 11.099, 11.302], [5.099, 2.877, 0.112], [10.151, 8.134, 10.014], [1.168, 10.322, 9.534], [0.177, 7.635, 4.329], [1.803, 8.019, 0.458], [8.288, 2.632, 1.873], [10.024, 0.457, 8.711], [1.837, 10.861, 3.414], [4.922, 6.39, 6.187]]}}, "structure_relaxed_by_dft": {"cubic_cell_side_angstrom": 11.465, "positions_angstrom": {"O": [[6.15, 5.275, 7.484], [2.209, 2.794, 6.452], [2.933, 11.456, 6.597], [1.459, 5.306, 9.13], [6.468, 3.045, 9.568], [5.893, 7.678, 11.405], [3.824, 10.568, 4.454], [0.898, 6.287, 0.875], [9.439, 1.2, 0.871], [0.362, 0.202, 4.653], [11.068, 4.267, 11.13], [2.776, 0.226, 9.577], [9.836, 2.394, 8.946], [8.766, 4.957, 8.57], [3.254, 6.82, 7.324], [4.473, 1.873, 7.864], [8.209, 8.492, 9.307], [8.525, 4.656, 5.981], [9.759, 6.604, 11.348], [0.625, 0.447, 8.099], [3.286, 7.865, 1.923], [0.567, 0.218, 1.846], [3.457, 10.538, 1.961], [1.759, 9.34, 5.017], [10.538, 3.118, 2.467], [8.456, 4.436, 3.31], [10.152, 7.683, 2.611], [5.713, 10.551, 0.853], [5.696, 4.858, 0.248], [8.815, 9.287, 0.225], [11.227, 8.886, 0.322], [10.538, 5.99, 4.673], [2.864, 1.265, 3.414], [4.496, 9.517, 9.885], [3.809, 4.829, 5.322], [7.063, 6.535, 2.036], [4.022, 3.637, 1.905], [5.321, 0.933, 10.413], [2.16, 9.967, 11.324], [3.174, 7.111, 10.66], [0.935, 8.16, 9.884], [8.571, 7.476, 6.432], [10.696, 6.658, 8.642], [0.362, 7.323, 6.407], [10.364, 9.326, 4.808], [6.531, 2.19, 1.232], [0.789, 9.142, 2.62], [8.294, 11.317, 9.647], [1.226, 2.826, 9.442], [1.967, 9.241, 7.845], [5.853, 0.144, 3.347], [3.802, 3.661, 9.941], [10.662, 9.852, 8.974], [5.917, 11.086, 6.146], [8.416, 4.35, 0.701], [5.92, 8.131, 6.744], [6.244, 5.825, 4.598], [3.434, 1.551, 0.61], [8.558, 1.994, 3.839], [9.698, 0.076, 6.701], [4.184, 7.573, 4.567], [7.215, 8.555, 4.282], [1.782, 3.722, 3.78], [11.261, 0.218, 10.61], [1.796, 6.531, 3.801], [11.124, 4.418, 7.133]], "Te": [[3.181, 9.591, 6.327], [3.582, 6.482, 3.171], [10.64, 5.461, 1.082], [11.185, 10.536, 6.035], [5.189, 9.956, 2.553], [2.476, 2.64, 2.202], [7.472, 8.989, 6.098], [7.529, 4.027, 7.49], [1.985, 4.399, 5.536], [4.793, 7.672, 9.883], [10.365, 9.424, 1.914], [7.467, 9.803, 10.473], [7.824, 6.395, 3.83], [9.807, 3.368, 4.226], [7.246, 5.872, 0.208], [2.113, 4.172, 10.487], [6.048, 1.402, 8.739], [4.92, 0.638, 4.998], [11.283, 1.433, 0.604]], "Zr": [[1.419, 7.155, 8.141], [10.037, 6.1, 6.684], [2.39, 1.506, 8.03], [10.741, 4.143, 9.024], [3.864, 11.119, 11.316], [5.092, 2.898, 0.096], [10.163, 8.125, 10.008], [1.178, 10.315, 9.534], [0.165, 7.644, 4.322], [1.792, 8.056, 0.494], [8.301, 2.628, 1.83], [10.029, 0.438, 8.722], [1.824, 10.882, 3.407], [4.938, 6.385, 6.224]]}}, "notes_on_the_results": {"known_limit": "In the comparison with measurements, five of nine films with much La or Zr had a calculated κ of 1.6 to 1.8 times the measured one, though two of LaLuO₃ had a third too little. So a rise in κ that comes from adding either may not be real. "}, "run_times": ["melt and quench on the learned potential PET-MAD-S 1.6 (with VASP's single points, to correct its pressure), 6 runs (99 to 102 atoms): 6,787 to 9,866 s each on 4 vCPUs (AMD EPYC, Intel Xeon).", "r²SCAN+rVV10 relaxation in VASP, 6 runs (99 to 102 atoms): 490 to 2,222 s each on 16 vCPUs (AMD EPYC, Intel Xeon).", "r²SCAN response to a field in VASP, 4 runs (99 to 102 atoms): 1,245 to 2,551 s each on 16 vCPUs (AMD EPYC, Intel Xeon).", "r²SCAN+rVV10 force constants in VASP, 4 runs (99 to 102 atoms): 446 to 695 s each on 16 vCPUs (AMD EPYC, Intel Xeon).", "r²SCAN+rVV10 elastic constants in VASP, 6 runs (99 to 102 atoms): 725 to 1,595 s each on 16 vCPUs (AMD EPYC, Intel Xeon).", "HSE06 levels in VASP, 4 runs (99 to 102 atoms): 213 to 285 s each on 16 vCPUs (AMD EPYC, Intel Xeon).", "r²SCAN optical spectrum in VASP, 4 runs (99 to 102 atoms): 715 to 1,093 s each on 16 vCPUs (AMD EPYC)."]}